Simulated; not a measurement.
{"formula": "C14H14Cl2N4Zn", "space_group": "P2_1", "property": "spin–orbit splittings at the band edges", "method": {"name": "r²SCAN with spin–orbit coupling", "program": "dft", "known_error": "In our tests on 11 semiconductors with no atom heavier than tellurium, r²SCAN's split-off energies were typically 5% under the measured ones (in Carrier and Wei, arXiv:cond-mat/0403409), while its gaps are usually too narrow, and its spin splittings have had only one test against measurement (Sakano et al., arXiv:1205.3005)."}, "notes": ["The bands, and so the gap, were made self-consistent with spin–orbit coupling, with no atom moved.", "Coordinates of k are in the reciprocal axes of the conventional cell.", "The remaining notes are on the crystal's structure and ground state.", "The gap in r²SCAN+rVV10 is typically 20 to 30% too narrow, by our tests."], "structure": {"cell": {"a": 7.494, "b": 10.89, "c": 8.915, "beta": 96.53}, "sites": [["Zn", "2a", 0.1918, -0.0004, 0.2996], ["C", "2a", 0.0547, 0.279, 0.7532], ["C", "2a", 0.1445, 0.4775, 0.231], ["C", "2a", 0.1459, 0.5524, 0.9638], ["C", "2a", 0.1966, 0.489, 0.3849], ["C", "2a", 0.1981, 0.2351, 0.8521], ["C", "2a", 0.2101, 0.5586, 0.1296], ["C", "2a", 0.2469, 0.3323, 0.9476], ["C", "2a", 0.2565, 0.9563, 0.6284], ["C", "2a", 0.3122, 0.5824, 0.439], ["C", "2a", 0.3273, 0.6519, 0.1844], ["C", "2a", 0.3567, 0.8917, 0.7437], ["C", "2a", 0.3773, 0.6649, 0.3389], ["C", "2a", 0.4642, 0.814, 0.6701], ["C", "2a", 0.4993, 0.7681, 0.3993], ["N", "2a", 0.0173, 0.3952, 0.7871], ["N", "2a", 0.1361, 0.4266, 0.9069], ["N", "2a", 0.2977, 0.9198, 0.4933], ["N", "2a", 0.4265, 0.8333, 0.521], ["H", "2a", 0.0234, 0.7336, 0.3399], ["H", "2a", 0.0103, 0.5907, 0.9422], ["H", "2a", 0.0536, 0.404, 0.1908], ["H", "2a", 0.1459, 0.4246, 0.4624], ["H", "2a", 0.1576, 0.0275, 0.6334], ["H", "2a", 0.2329, 0.6058, 0.898], ["H", "2a", 0.2588, 0.1453, 0.8568], ["H", "2a", 0.3498, 0.5916, 0.5597], ["H", "2a", 0.353, 0.9025, 0.8636], ["H", "2a", 0.3508, 0.3415, 0.0406], ["H", "2a", 0.3772, 0.7167, 0.1064], ["H", "2a", 0.3694, 0.2335, 0.5529], ["H", "2a", 0.4352, 0.2473, 0.2887], ["H", "2a", 0.4805, 0.3343, 0.689], ["Cl", "2a", 0.0778, 0.1775, 0.3696], ["Cl", "2a", 0.3943, 0.0206, 0.1349]], "relaxed_in": "r²SCAN+rVV10", "starting_structure": "a measured one from the Crystallography Open Database"}, "values": {"r²SCAN_gap_without_the_coupling_eV": 4.47, "r²SCAN_gap_with_the_coupling_eV": 4.46, "valence_top_at": "near k = (0.38, 0, −0.29)", "conduction_bottom_at": "zone-boundary point k = (0.5, 0, −0.5)", "valence_spin_splitting_meV": 3, "conduction_spin_splitting_meV": 0, "conduction_spin_splitting_coefficient_α_eV_Å": "under 0.05"}, "ground_state": {"method": "r²SCAN+rVV10", "program": "dft", "energy_above_hull_meV_per_atom": 222, "magnetic_order": "none"}, "notes_on_the_results": {"notes": ["Without the coupling, neither edge is a threefold level that lies clear of the other bands, so no split-off energy is given.", "Spins at the valence edge: the band's two branches lie 3.0 meV apart. The edge lies 0.172 Å⁻¹ from the zone-boundary point k = (0.5, 0, −0.5), where time reversal makes them meet, and 23 meV higher than the band there. That is more than the splitting, so the edge has been moved by something else, and no linear coefficient describes it. Close to that point the band's branches part by 2αk, with α of 0.06 eV Å roughly along [3 0 −2] and next to nothing across it, which doesn't count as the edge's.", "Spins at the conduction edge: the band's two branches lie within 1 meV of each other. Near the zone-boundary point k = (0.5, 0, −0.5) they have no splitting that is linear in k, or one with a coefficient under 0.05 eV Å."]}, "run_times": {"this_property": ["r²SCAN single point, 2 runs (70 atoms): 16 s (16 k-points) and 32 s (60 k-points) on 16 vCPUs (AMD EPYC).", "r²SCAN single point with band energies, 3 runs (70 atoms, 16 k-points): from 22 s (bands at 17 k-points) to 91 s (bands at 68 k-points) on 16 vCPUs (AMD EPYC), summing to 2.5 min.", "r²SCAN+SOC single point with band energies (70 atoms, 16 k-points, with a search for the band edges over many further k-points): 3.7 min on 16 vCPUs (AMD EPYC).", "Together these used 1.8 vCPU-hours."]}}